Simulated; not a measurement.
{"formula": "SrMgAu", "space_group": "P4/nmm", "property": "electric field gradients and quadrupole couplings", "method": {"name": "r²SCAN", "program": "dft", "known_error": "These runs use's own PAW data, which differ from the ground state's."}, "notes": ["The gradients are for atoms at rest. Vzz is the tensor's principal value of largest size. A coupling is the size of eQVzz/h, for the isotope's tabulated quadrupole moment Q (Stone, IAEA, INDC(NDS)-0833, 2021).", "Spin–orbit coupling is left out, which can move the gradients at and beside Au. In our tests it moved some heavy elements' by next to nothing, and Bi's in Bi₂Se₃ by over half."], "caution": "Some of these results are doubtful; see the notes after them.", "structure": {"origin_choice": 2, "cell": {"a": 4.519, "c": 7.871}, "sites": [["Sr", "2c", 0.25, 0.25, 0.348], ["Mg", "2a", 0.75, 0.25, 0], ["Au", "2c", 0.25, 0.25, 0.7867]], "relaxed_in": "r²SCAN", "starting_structure": "a calculated one from the Alexandria database"}, "values": {"sites": {"Sr": {"Vzz_1e21_V_per_m2": 1.44, "asymmetry": 0.0, "isotope": "87Sr", "quadrupole_coupling_size_MHz": 10.6, "highest_NQR_line_MHz": 1.77}, "Mg": {"Vzz_1e21_V_per_m2": 0.16, "asymmetry": 0.0, "isotope": "25Mg", "quadrupole_coupling_size_MHz": 0.791, "highest_NQR_line_MHz": 0.237}, "Au": {"Vzz_1e21_V_per_m2": -5.06, "asymmetry": 0.0, "Vzz_axis": "along c", "isotope": "197Au", "quadrupole_coupling_size_MHz": 66.9, "highest_NQR_line_MHz": 33.5}}}, "ground_state": {"method": "r²SCAN", "program": "dft", "energy_above_hull_meV_per_atom": 0, "magnetic_order": "none"}, "notes_on_the_results": {"notes": ["By Löwdin's projections in the DFT code, Au's d orbitals hold 9.75 electrons, and dxy + dx²−y² − (dxz + dyz)/2 − dz² is 0.00, with z along the axis of Vzz. These counts move charge from anions to cations, so they compare only between sites with like neighbours, and to about 0.03 electron. A positive imbalance makes Vzz more positive, but uneven p orbitals, which aren't counted, often outweigh it.", "The gradient at Au is less sure than the known error says. Those of linear gold(I) were 11 to 38% too small, and those of square-planar gold(III) up to 1.9 mm/s off, most of all where the measured one is near zero.", "At Sr and Mg, a coarser mesh of k-points may change the gradient by up to a quarter, or by 0.04 × 10²¹ V/m² where it is small."]}, "run_times": {"this_property": ["r²SCAN single point with electric field gradients (6 atoms, 2,366 k-points): 84 s on 4 vCPUs (Intel Xeon).", "r²SCAN single point with electric field gradients on a coarser k-mesh as a check (6 atoms, 1,152 k-points): 21 s on 4 vCPUs (Intel Xeon).", "r²SCAN single point (6 atoms, 576 k-points): 16 s on 4 vCPUs (AMD EPYC).", "Together these used 8.1 vCPU-minutes."]}}